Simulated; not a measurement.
{"fragment": "MoOBr", "formula": "MoOBr", "face": "tetragonal MoSi₂(110)", "about": "Part of a network of reactions for the thermal atomic layer deposition of MoSi2 on itself. The slab was cut from the crystal at rev-vdW-DF2's lattice (a = 3.215, c = 7.867 Å), and is 6.8 Å thick, with its lowest 50% of atoms held and Mo and Si outermost. In rev-vdW-DF2 its surface energy is 8% above that of the lowest face that was tried, (112), at chemical potentials midway between those of the film's equilibria with its two neighbouring solids. In rev-vdW-DF2's tests of this slab with Cl, CO and an adatom, a finer k-mesh than the energies' moved an energy of adsorption by up to 0.005 eV (0.2%), a wider cell (where the site was the same) by 0.007 eV (0.3%), and more held layers by 0.04 eV (2.1%), where the percentages are of those energies' mean size. The film is taken to be this form of the crystal, though it may grow in another, or be amorphous.", "method": "Plane-wave PAW DFT. rev-vdW-DF2 made the structures and vibrations, from starts that learned potentials proposed, and r²SCAN+rVV10, optB88-vdW and RPBE are single points on those structures. optB88-vdW is close kin to rev-vdW-DF2, so their agreement shows little, and RPBE has no dispersion, so it binds large fragments too weakly. A star marks what is adsorbed. Each fragment is alone in its cell on a clean face, where a film that grows is crowded and rough. Energies are electronic, with no zero-point energy unless they say so. The slab is Mo28Si56, with its lowest 42 atoms held, in a cell of 1.25 nm² by 22.5 Å, with a dipole correction. Its k-mesh is 2×2 shifted for structures and 3×3 for energies, which are extrapolated from a Gaussian smearing of 0.2 eV. Each energy had a search for lower electronic states. rev-vdW-DF2's also tested for a magnet, and the other methods have spin only where it found one. Free molecules and solids were relaxed in rev-vdW-DF2 too, in cells and meshes of their own, and each method has one cutoff for them and the slab. Atoms count as bonded within 1.22 times the sum of their covalent radii plus 0.1 Å, and hollows of different stacking aren't told apart. Wavenumbers are with the slab held still, so by the reduced mass the stretch of a bond to one of its atoms is too low, by up to about half where that atom is much the lighter.", "search": "The learned potential PET-MAD relaxed 112 starts, which were made by docking it at random sites. It then tried 64 changes to the lowest. Another learned potential relaxed 144 more starts. DFT relaxed 3 of the proposed structures.", "known_errors": ["Against 9 binding energies of H, O and small molecules on Ru, Rh and Ir, derived from measurements, the mean absolute error was 0.33 eV (29% of the mean size) in rev-vdW-DF2, 0.49 (43%) in r²SCAN+rVV10, 0.33 (29%) in optB88-vdW and 0.29 (25%) in RPBE. In rev-vdW-DF2, all of them were too strong. RPBE's error is mostly that of NH₃ and two alkanes, which it binds too weakly or not at all. In rev-vdW-DF2, 7 differences between them of over 0.2 eV (0.61 on average) were 25% off, and 100% had the right sign. So rev-vdW-DF2 missed our pass mark (0.2 eV and 25%, with differences under 50% off and 85% right in sign). Trends between faces are barely tested. No measured case had a halogen, a precursor or a large ligand, or was on Mo or a compound.", "In all 26 whole reactions that were checked against tabulated enthalpies (of metal halides, carbonyls and RuO₄), all four methods put the way from the gaseous precursor to the film too far uphill, by a mean 1.6 to 1.9 eV a molecule (47% to 57% of the mean size). Their spread doesn't show this error, and how it's shared among the steps is unknown.", "A random 75 early fragments were searched again, about three times as hard and from another seed. In rev-vdW-DF2 that found a state over 0.1 eV lower (3% of a mean formation energy) in 6 of them, by at most 0.8 eV. The larger ones among them had had about 50 to 65 starts on PET-MAD, where later ones have 112."], "adsorption_energy_eV": {"reaction": "MoOBr(g) → MoOBr*", "unpaired_electrons_in_the_gas": 3, "rev-vdW-DF2": -5.53, "r²SCAN+rVV10": -5.43, "optB88-vdW": -5.45, "RPBE": -4.14, "range": "1.39 eV, 27% of their mean size (0.10 eV without RPBE)", "signs": "agree"}, "formation_energy_eV": {"reaction": "Mo(solid) + HBr(g) + H2O(g) → MoOBr* + 1.5 H2(g)", "rev-vdW-DF2": -2.14, "r²SCAN+rVV10": -2.23, "optB88-vdW": -2.34, "RPBE": -1.47, "range": "0.87 eV, 43% of their mean size (0.20 eV without RPBE)", "signs": "agree"}, "desorption": {"about": "Whole, by detailed balance with an ideal gas, assuming that every collision sticks with no barrier, on 15 sites a nm². It may react sooner. The adsorbate's atoms vibrate harmonically on a rigid slab, with imaginary modes and those under 50 cm⁻¹ raised to that, which understates the entropy of what is loosely bound.", "°C": [200, 300, 400], "rev-vdW-DF2_zero_point_change_on_adsorbing_eV": 0.05, "free_energy_of_adsorption_at_10_Pa_eV": {"rev-vdW-DF2": [-4.03, -3.73, -3.44], "r²SCAN+rVV10": [-3.93, -3.63, -3.33], "optB88-vdW": [-3.95, -3.65, -3.35], "RPBE": [-2.64, -2.35, -2.05]}, "log10_rate_constant_per_s": {"rev-vdW-DF2": [-39.2, -29.1, -22.1], "r²SCAN+rVV10": [-38.1, -28.2, -21.3], "optB88-vdW": [-38.3, -28.4, -21.4], "RPBE": [-24.4, -16.9, -11.7], "range": [14.8, 12.2, 10.4], "range_without_RPBE": [1.1, 0.9, 0.8]}}, "in_rev-vdW-DF2": {"bonded": "Mo to 2 Mo and 2 Si; Br to 1 Mo; O to 1 Mo", "bonds_to_the_slab_Å": {"Mo1–Si(s)": [2.37, 2.37], "Mo1–Mo(s)": [2.83, 3.04], "Br2–Mo(s)": [2.74], "O3–Mo(s)": [2.07]}, "own_bonds_Å": {"Mo1–Br2": 2.54, "Mo1–O3": 1.8}, "bader_charge_e": -0.74, "bader_charges_e": {"Mo1": 0.73, "Br2": -0.52, "O3": -0.95}, "work_function_eV": {"clean": 4.45, "with_it": 4.55}, "d_band_centre_of_the_bonded_atoms_when_clean_eV": -0.11, "largest_move_of_a_slab_atom_Å": 0.22, "wavenumbers_cm-1": "47 81 112 132 173 198 259 401 727", "poses_and_their_eV_above_it_on_the_structures_mesh": [["Mo to 2 Mo and 2 Si; Br to 1 Mo; O to 1 Mo", 0.0], ["Mo to 2 Mo and 2 Si; Br to 1 Mo; O to 1 Mo and 1 Si", 0.16]], "structure_Å": "Mo1 0.00 0.00 1.85; Br2 2.26 0.78 2.72; O3 -1.71 -0.55 2.06; Si(s) -0.32 1.47 0.02; Si(s) 0.63 -1.40 0.05; Mo(s) 2.26 0.78 -0.02; Mo(s) -2.02 -0.77 0.02"}, "run_times": ["a search for a fragment's poses with the learned potential PET-MAD (87 atoms): 353 s on 16 vCPUs (AMD EPYC).", "relaxations with a learned potential, and not DFT (87 atoms): 15 s on one shared H100.", "rev-vdW-DF2 relaxation of a slab, 4 runs (84 to 87 atoms): 23 to 130 s each on 16 vCPUs (AMD EPYC).", "rev-vdW-DF2 single point on a slab, with a search for lower electronic states, 3 runs (84 to 87 atoms): 35 to 335 s each on 16 vCPUs (AMD EPYC, Intel Xeon).", "r²SCAN+rVV10 single point on a slab, with a search for lower electronic states, 2 runs (84 to 87 atoms): 98 to 251 s each on 16 vCPUs (AMD EPYC, Intel Xeon).", "optB88-vdW single point on a slab, with a search for lower electronic states, 2 runs (84 to 87 atoms): 60 to 63 s each on 16 vCPUs (Intel Xeon).", "RPBE single point on a slab, with a search for lower electronic states, 2 runs (84 to 87 atoms): 33 to 101 s each on 16 vCPUs (AMD EPYC, Intel Xeon).", "rev-vdW-DF2 force constants of an adsorbate by finite differences in the DFT code (87 atoms): 371 s on 16 vCPUs (AMD EPYC)."]}